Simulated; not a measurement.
{"formula": "Y2Co2In3", "space_group": "C2/m", "property": "Bader charges", "method": {"name": "r²SCAN, with Bader's analysis of the density", "program": "our DFT code", "known_error": "In our tests on over 100 crystals, our DFT code's and VASP's mean charges of an element differed by 0.01 e in the median, and by about 0.3 e at most, in perchlorates, where our DFT code's match a calculation with all the electrons."}, "notes": ["A Bader charge is not an oxidation state: in a salt it's usually smaller, and in an alloy it also counts how the atoms share the space.", "Our own script averages the atoms' charges, and gives any maximum of the density on a bond between two like atoms of a non-metal or metalloid to those atoms.", "Electrons between the atoms, as in an electride, count as an atom's unless the density has a maximum there.", "The remaining notes are on the crystal's structure and ground state.", "r²SCAN puts the magnetic metals Cr, Fe and Co too low in energy beside many of their compounds, so one that has been made can seem unstable, most of all where that element is among its competing phases.", "r²SCAN can give a metal moments that are too large, or that the real one lacks, and can choose the wrong order."], "structure": {"cell": {"a": 10.324, "b": 4.383, "c": 7.264, "beta": 115.72}, "sites": [["Y", "4i", 0.3494, 0, 0.2131], ["Co", "4i", 0.3696, 0, 0.8203], ["In", "2a", 0, 0, 0], ["In", "4i", 0.1353, 0, 0.4573]], "relaxed_in": "r²SCAN", "starting_structure": "a calculated one from the Alexandria database"}, "values": {"mean_charges_e": {"Y": 1.56, "Co": -0.82, "In": -0.49}, "mean_basin_volumes_Å3": {"Y": 17.1, "Co": 19.4, "In": 25.0}}, "ground_state": {"method": "r²SCAN", "program": "our DFT code", "energy_above_hull_meV_per_atom": 153, "magnetic_order": "antiferromagnetic"}, "run_times": {"this_property": ["Our DFT code, r²SCAN single point with Bader charges (28 atoms, 192 k-points, spin-polarised): 3.4 min on 16 vCPUs (AMD EPYC)."]}}